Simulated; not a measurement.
{"formula": "Al5As2PSe3", "space_group": "Pmm2", "property": "dielectric response", "method": {"name": "r²SCAN perturbation theory, at 0 K", "program": "dft", "known_error": "In our tests against measurements, in r²SCAN, electronic permittivities of main-group and closed-shell compounds were typically 4% too high (65 crystals), and static ones under 20 were 4% off (85, mostly measured at room temperature)."}, "notes": ["The indices and the reflectance, at normal incidence, hold well below the gap and above the vibrations, and the polarisability is by Clausius and Mossotti's relation. A single permittivity is a mean over directions, and the single index and the reflectance follow from the mean electronic permittivity. The principal indices are listed lowest first, and the birefringence is their spread.", "Tensors have x along a and y in the plane of a and b, and a Born tensor is that of the atom at its site's listed position, with a row for each direction of the field. An element's sites are numbered in the structure's order.", "The listed frequencies are harmonic, at Γ and transverse, with each degenerate set given once. Stability away from Γ wasn't calculated.", "The static permittivity is for a cell that keeps its shape, so it leaves out any part from a piezoelectric strain.", "The remaining notes are on the crystal's structure and ground state.", "The gap in r²SCAN is typically 20 to 30% too narrow, by our tests."], "caution": "Some of these results are doubtful; see the notes after them.", "structure": {"cell": {"a": 3.923, "b": 11.793, "c": 5.609}, "sites": [["Al", "1a", 0, 0, 0], ["Al", "2g", 0, 0.3412, 0.0043], ["Al", "2h", 0.5, 0.1637, 0.5115], ["As", "2g", 0, 0.1695, 0.2539], ["P", "1c", 0.5, 0, 0.7572], ["Se", "1b", 0, 0.5, 0.2478], ["Se", "2h", 0.5, 0.3379, 0.7401]], "relaxed_in": "r²SCAN", "starting_structure": "a calculated one, made by putting other elements into a structure from the Materials Project or the Crystallography Open Database and relaxing it with the learned potential PET-OMat"}, "values": {"static_permittivity": 9.0, "electronic_permittivity": 6.54, "ionic_permittivity": 2.45, "refractive_index": 2.56, "principal_refractive_indices": [2.552, 2.555, 2.568], "birefringence": 0.015, "reflectance_below_the_gap": 0.192, "electronic_polarisability_Å3_per_formula_unit": 40.2, "static_permittivity_tensor": [[9.76, 0, 0], [0, 8.65, 0], [0, 0, 8.58]], "electronic_permittivity_tensor": [[6.59, 0, 0], [0, 6.51, 0], [0, 0, 6.53]], "born_charges_e": [{"site": "Al1", "mean": 2.09, "tensor": [[2.22, 0, 0], [0, 1.88, 0], [0, 0, 2.17]]}, {"site": "Al2", "mean": 2.55, "tensor": [[2.62, 0, 0], [0, 2.95, 0.59], [0, -0.59, 2.08]]}, {"site": "Al3", "mean": 2.2, "tensor": [[2.2, 0, 0], [0, 2.0, -0.07], [0, 0.03, 2.42]]}, {"site": "As", "mean": -1.95, "tensor": [[-1.98, 0, 0], [0, -1.86, 0], [0, 0.15, -2.01]]}, {"site": "P", "mean": -2.18, "tensor": [[-2.31, 0, 0], [0, -1.91, 0], [0, 0, -2.33]]}, {"site": "Se1", "mean": -1.82, "tensor": [[-0.94, 0, 0], [0, -3.23, 0], [0, 0, -1.3]]}, {"site": "Se2", "mean": -1.85, "tensor": [[-2.32, 0, 0], [0, -1.46, -0.68], [0, -0.45, -1.76]]}], "infrared_active_frequencies_cm-1": [54, 73, 92, 105, 110, 110, 130, 147, 155, 165, 179, 236, 254, 281, 331, 339, 342, 354, 354, 380, 386, 405, 412, 414, 430, 445], "permittivity_that_each_adds": [0.21, 0.01, 0.02, 0.02, 0.03, 0.04, 0.0, 0.0, 0.01, 0.01, 0.01, 0.02, 0.0, 0.42, 0.01, 0.35, 0.0, 0.19, 0.34, 0.01, 0.0, 0.26, 0.21, 0.22, 0.02, 0.03], "other_optical_frequencies_cm-1": [56, 106, 284, 355], "highest_polar_longitudinal_frequency_cm-1": 457}, "ground_state": {"method": "r²SCAN", "program": "dft", "energy_above_hull_meV_per_atom": 6, "magnetic_order": "none"}, "notes_on_the_results": {"notes": ["The k-mesh may be coarse for the vibrations. It wasn't refined further, since a small error in their forces would change the static permittivity by under 4%.", "Of the 2.45 that the ions add to the mean permittivity, 0.42 comes from the vibration at 281 cm⁻¹ (kinetic energy 73% Al and 27% Se), 0.35 from that at 339 cm⁻¹ (73% Al, 16% As and 10% Se) and 0.34 from that at 354 cm⁻¹ (80% Al and 14% As). The lowest vibration that adds 0.1 or more is at 54 cm⁻¹ (85% Se), and adds 0.21. The polar vibrations' mean frequency, weighted by what each adds and taken over inverse squares, is 153 cm⁻¹.", "The lowest optical vibration's kinetic energy is 85% Se, and the highest one's 57% Al and 39% P."]}, "run_times": {"this_property": ["r²SCAN DFPT Γ-point phonons, permittivity and Born charges with their ground state (11 atoms, 64 k-points, further k-points of its own for the field's response): 60 s on 16 vCPUs (AMD EPYC)."]}}